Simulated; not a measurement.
{"formula": "KGd2CuSe4", "space_group": "Cmcm", "property": "altermagnetism and spin splitting", "method": {"name": "r²SCAN+rVV10", "program": "dft", "known_error": "Its classing of a given order agreed with a second analysis for all 137 antiferromagnets in our tests, so it is as sure as the calculated order and structure."}, "notes": ["The remaining notes are on the crystal's structure and ground state.", "r²SCAN+rVV10 can choose the wrong magnetic order, or give one to a crystal that really has none."], "caution": "The crystal's structure or ground state is in some doubt; see the notes after the results.", "structure": {"cell": {"a": 4.115, "b": 13.994, "c": 14.285}, "sites": [["K", "4c", 0, 0.1108, 0.25], ["Gd", "8f", 0, 0.3652, 0.0639], ["Cu", "4c", 0, 0.8402, 0.25], ["Se", "4a", 0, 0, 0], ["Se", "4c", 0, 0.4357, 0.25], ["Se", "8f", 0, 0.2664, 0.6143]], "relaxed_in": "r²SCAN+rVV10", "starting_structure": "a calculated one from the Materials Project"}, "values": {"is_altermagnet": false, "largest_spin_moment_within_a_sphere_μB": 6.98, "best_other_order_less_best_altermagnet_meV_per_magnetic_atom": -3.4}, "ground_state": {"method": "r²SCAN+rVV10", "program": "dft", "energy_above_hull_meV_per_atom": 0, "magnetic_order": "antiferromagnetic"}, "notes_on_the_results": {"notes": ["In the calculated order, spins are parallel out to 4.11 Å, and opposed in all of the Gd–Gd pairs at 4.19 Å and in all at 4.24 Å. The real crystal's pattern can be another.", "It isn't an altermagnet, since an inversion takes one spin's atoms to the other's, which makes the two spins' bands the same at every k-point. Of the orders that were searched, the best altermagnet lies 3.4 meV per Gd higher. That compares the best order of each sort on the structure and k-points of the search's rougher runs, and so leaves out what each gains by relaxing.", "The remaining notes are on the crystal's structure and ground state.", "At its size, the gap in r²SCAN+rVV10 is typically 20 to 40% too narrow, by our tests, and can be under half the real one."]}}